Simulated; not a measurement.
{"material": "amorphous SiO₂/largely crystalline HfO₂ with an oxide layer of 75% Tc and 25% B", "family": "dipole layers between amorphous silica and largely crystalline hafnia", "design": {"dopant": "B", "codopant": "Tc", "share": 75}, "added_cations_1e14_per_cm2": {"B": 1.81, "Tc": 5.44}, "method": "Learned potentials made this structure. NEP89 quenched the two films, and PET-MAD relaxed them, and then, with every mass set to 25 u, melted the middle of the stack at 5000 K, held it at 3200 K for 4.5 ps, cooled it to 1400 K in 9 ps and then to 100 K, and relaxed it. r²SCAN at 500 eV (PAW, Γ point, dipole correction) then relaxed it for up to 12 steps, towards 0.12 eV/Å. Atoms tagged 0 stayed where the potentials put them, and those tagged 2 moved as one body. The undoped stacks' and crystalline oxides' values were calculated beforehand in the DFT code, with the same PAW files. A threshold shift is the vacuum step of a blank, which is the same stack with a layer of HfO₂, less this stack's. In trials with Tc alone, no chain of bonds joined the silica to the hafnia in 8 of 11 cells. The shift of such a cell is that of two separate faces with the oxide between them, and not of a bonded gate stack.", "check_against_measurements": "This method missed its check: for six elements, differences between mean shifts were 0.32 V off, where 0.25 was allowed and predicting no change gives 0.44. That supports a large change's direction, and not its size. The other quantities are unchecked. No measured shift was compared for B. No measured shift was compared for Tc.", "limits": "There is no silicon channel, gate metal or fixed charge, and the layer was put at the interface by hand. The potentials have no explicit long-range electrostatics. PET-MAD's energies favour large dipoles more than r²SCAN's do, so it probably exaggerates differences between layers. The slab's free faces can set its gap. The melt's height is fixed by an assumed volume for each oxide, which the added thickness mostly repeats.", "note": "This is one small glass. Its step scatters from glass to glass by 0.6 to 1.2 V, depending on the layer, so only the mean of many is a prediction. A state's shares are as the DFT code divides it among the atoms, and another division would give other shares.", "zero_of_the_shifts": "The blank only adds HfO₂ to HfO₂, which should shift nothing, yet its vacuum step lies 0.26 ± 0.05 V from that of the stack with no layer, for an unknown cause. So the zero of these shifts is unsure by about that much, and those from the blank were mostly more negative than the measured ones.", "left_out_of_the_mean_because": "the gap was under 0.2 eV", "r2SCAN": {"vacuum_step_hafnia_less_silica_eV": 1.39, "slab_gap_eV": 0.107, "highest_filled_state_shares": {"Si": 0.0, "O": 0.96, "Hf": 0.04, "Tc": 0.0, "B": 0.0}, "lowest_empty_state_shares": {"Si": 0.01, "O": 0.5, "Hf": 0.01, "Tc": 0.48, "B": 0.0}, "threshold_shift_V": -3.169, "largest_force_left_eV_per_angstrom": 0.072, "dopants": {"B": {"effective_coordination_number": 3.0, "oxygen_bond_angstrom": 1.376, "share_of_its_oxygens_on_Si": 1.0, "share_of_its_oxygens_on_Hf": 0.0}, "Tc": {"effective_coordination_number": 4.06, "oxygen_bond_angstrom": 1.727, "share_of_its_oxygens_on_Si": 0.08, "share_of_its_oxygens_on_Hf": 0.54}}, "Si_O_Si_bridges": 44, "oxygens_on_one_Si": 8, "O_O_bonds": 0}, "structure_from_the_learned_potentials": {"cell_angstrom": [10.5, 10.5, 32.0], "elements": "Si O O Si O O O O O O O O O O Si O O O O Si O Si O Si O O O Si O O Si O Si Si O O O O O Si O O Si Si Si Si Si O O O O O O Si Si O O O Si Si Si Si O O O O O O Si Si O O O O O Hf O O Hf Hf O O O Hf Hf O Hf O Hf O O Hf O O O O O O O O O O Hf Hf O Hf O Hf Hf Hf O O Hf O O O O O O O O Hf O O O O O O Hf O O Hf O Hf Hf O Hf O Hf Hf Hf O O O O O Tc O O O O O Tc O O O O Tc O O O O O O Tc B O Tc O O O Tc O B O O", "tags": "01100000110010110111111101010010011001101110101111100110110000110000011012222112121222122211122222122121112111112111221112112121122211112221212211111111111111111111111111111111", "positions_angstrom": [[5.218, 5.362, 8.2], [3.328, 6.628, 13.58], [8.98, 3.253, 9.464], [4.324, 3.213, 6.311], [1.137, 1.319, 6.126], [6.629, 0.207, 6.329], [0.399, 10.289, 8.281], [4.559, 6.758, 7.641], [3.162, 4.892, 11.668], [2.29, 1.849, 12.732], [2.836, 3.386, 5.669], [2.194, 7.564, 6.856], [1.008, 8.47, 10.181], [7.838, 1.337, 8.446], [1.914, 3.761, 9.358], [0.539, 4.554, 9.8], [4.456, 1.588, 6.439], [9.143, 9.154, 10.164], [6.757, 7.007, 11.584], [8.907, 1.507, 13.403], [5.67, 5.462, 9.756], [4.348, 9.895, 9.644], [3.668, 0.438, 10.71], [6.329, 2.857, 11.934], [0.028, 6.51, 5.708], [8.602, 1.234, 15.02], [10.154, 7.907, 7.862], [1.908, 7.752, 11.282], [5.563, 3.87, 5.435], [4.366, 4.037, 7.733], [1.273, 2.754, 13.611], [4.326, 9.26, 6.488], [7.028, 4.199, 6.136], [9.492, 4.744, 9.296], [9.345, 0.013, 12.852], [3.38, 8.829, 8.853], [7.637, 2.713, 6.345], [5.335, 8.924, 10.448], [4.765, 2.427, 12.141], [1.472, 2.885, 6.405], [6.642, 4.45, 11.962], [7.234, 9.512, 12.004], [6.043, 8.43, 11.793], [0.607, 7.782, 6.538], [2.283, 5.598, 12.853], [0.201, 0.11, 6.659], [8.633, 10.072, 11.423], [8.411, 5.605, 10.171], [1.151, 6.556, 12.135], [7.473, 2.148, 12.896], [4.978, 8.296, 13.021], [1.792, 2.91, 7.997], [9.182, 0.542, 6.348], [6.903, 5.603, 10.834], [8.023, 2.053, 9.801], [9.522, 5.233, 7.758], [6.586, 2.433, 10.392], [2.535, 2.698, 10.383], [10.381, 8.952, 9.094], [7.81, 1.194, 6.844], [5.103, 0.162, 6.881], [3.623, 8.076, 7.427], [2.923, 5.048, 9.317], [8.747, 1.061, 10.808], [5.194, 0.178, 8.488], [0.514, 9.245, 5.824], [6.644, 5.122, 7.431], [0.252, 3.848, 5.932], [9.777, 5.136, 6.17], [3.362, 1.853, 11.48], [1.611, 4.354, 13.639], [8.309, 4.967, 5.449], [7.583, 3.636, 20.459], [5.512, 8.473, 24.741], [5.514, 5.754, 24.556], [2.016, 7.008, 26.138], [2.015, 5.755, 24.556], [2.913, 2.564, 17.683], [5.465, 8.434, 22.377], [5.51, 1.753, 26.13], [7.326, 8.951, 22.931], [3.76, 0.46, 26.494], [3.782, 9.569, 22.918], [7.261, 9.591, 25.027], [0.263, 4.346, 25.044], [2.01, 3.228, 24.748], [0.455, 8.486, 19.425], [7.259, 2.9, 26.564], [9.009, 1.753, 26.132], [9.012, 3.231, 24.751], [0.983, 6.64, 20.314], [5.367, 5.234, 22.151], [9.31, 8.66, 20.779], [7.261, 8.155, 26.56], [2.006, 0.504, 24.543], [9.016, 5.759, 24.562], [9.009, 0.506, 24.543], [2.014, 8.475, 24.74], [7.158, 5.727, 18.535], [0.26, 2.9, 26.565], [5.51, 0.502, 24.542], [7.817, 9.043, 15.674], [3.762, 4.343, 25.036], [10.07, 0.352, 21.376], [0.342, 7.01, 23.064], [2.185, 3.149, 22.342], [3.764, 8.156, 26.559], [2.064, 7.062, 22.238], [7.958, 7.273, 19.684], [8.983, 4.329, 22.049], [4.088, 6.879, 22.541], [0.308, 3.981, 22.859], [5.513, 7.007, 26.139], [2.785, 8.522, 15.394], [3.804, 4.149, 23.009], [3.749, 1.961, 21.538], [7.259, 0.458, 26.499], [3.766, 5.711, 26.511], [4.861, 4.27, 20.526], [1.362, 1.224, 21.855], [10.35, 9.584, 22.88], [3.763, 9.591, 25.023], [7.171, 4.478, 22.901], [0.163, 2.281, 17.703], [7.263, 5.712, 26.517], [2.039, 8.086, 18.076], [9.013, 8.478, 24.749], [5.238, 3.597, 17.955], [9.156, 7.887, 22.656], [5.513, 3.227, 24.745], [0.27, 5.712, 26.52], [2.009, 1.753, 26.131], [1.984, 8.735, 21.032], [5.595, 10.198, 18.998], [4.086, 2.671, 19.634], [6.634, 4.843, 15.914], [0.264, 9.593, 25.025], [0.258, 0.458, 26.5], [9.015, 7.01, 26.145], [3.056, 0.025, 21.285], [7.262, 4.345, 25.042], [0.384, 10.438, 19.62], [3.76, 2.901, 26.56], [0.267, 8.156, 26.558], [1.662, 5.107, 18.21], [2.696, 8.649, 12.397], [1.178, 4.889, 19.8], [5.052, 9.595, 20.809], [1.487, 2.29, 15.162], [4.556, 9.342, 17.4], [9.113, 2.2, 21.707], [8.812, 6.212, 21.385], [7.279, 0.122, 15.666], [4.096, 6.638, 16.878], [3.172, 6.986, 10.576], [6.831, 8.69, 18.99], [6.766, 0.551, 17.26], [3.357, 8.144, 16.926], [3.659, 0.578, 19.352], [2.206, 5.121, 21.431], [7.967, 3.187, 17.581], [6.48, 1.772, 22.347], [5.982, 1.667, 19.634], [10.06, 4.348, 19.967], [7.32, 1.953, 20.933], [3.666, 7.879, 13.046], [6.292, 6.911, 21.269], [1.56, 1.825, 16.915], [2.051, 3.267, 20.102], [5.956, 0.211, 14.647], [10.191, 2.504, 13.28], [6.751, 4.346, 17.514], [9.522, 7.515, 18.491], [3.157, 5.634, 10.513], [1.711, 0.159, 16.991], [8.08, 0.443, 20.377]]}, "structure_after_r2SCAN": {"cell_angstrom": [10.5, 10.5, 32.0], "elements": "Si O O Si O O O O O O O O O O Si O O O O Si O Si O Si O O O Si O O Si O Si Si O O O O O Si O O Si Si Si Si Si O O O O O O Si Si O O O Si Si Si Si O O O O O O Si Si O O O O O Hf O O Hf Hf O O O Hf Hf O Hf O Hf O O Hf O O O O O O O O O O Hf Hf O Hf O Hf Hf Hf O O Hf O O O O O O O O Hf O O O O O O Hf O O Hf O Hf Hf O Hf O Hf Hf Hf O O O O O Tc O O O O O Tc O O O O Tc O O O O O O Tc B O Tc O O O Tc O B O O", "tags": "01100000110010110111111101010010011001101110101111100110110000110000011012222112121222122211122222122121112111112111221112112121122211112221212211111111111111111111111111111111", "positions_angstrom": [[5.218, 5.362, 8.2], [3.286, 6.677, 13.62], [8.991, 3.249, 9.463], [4.324, 3.213, 6.311], [1.137, 1.319, 6.126], [6.629, 0.207, 6.329], [0.399, 10.289, 8.281], [4.559, 6.758, 7.641], [3.174, 4.922, 11.694], [2.327, 1.866, 12.759], [2.836, 3.386, 5.669], [2.194, 7.564, 6.856], [1.008, 8.484, 10.182], [7.838, 1.337, 8.446], [1.922, 3.757, 9.369], [0.544, 4.552, 9.795], [4.456, 1.588, 6.439], [9.138, 9.144, 10.155], [6.744, 7.01, 11.573], [8.952, 1.493, 13.417], [5.674, 5.451, 9.753], [4.348, 9.899, 9.647], [3.677, 0.445, 10.713], [6.362, 2.849, 11.947], [0.028, 6.51, 5.708], [8.658, 1.2, 15.024], [10.154, 7.907, 7.862], [1.903, 7.762, 11.29], [5.563, 3.87, 5.435], [4.366, 4.037, 7.733], [1.319, 2.755, 13.672], [4.326, 9.26, 6.488], [7.028, 4.199, 6.136], [9.497, 4.742, 9.298], [9.365, 0.0, 12.836], [3.38, 8.829, 8.853], [7.637, 2.713, 6.345], [5.343, 8.928, 10.438], [4.798, 2.422, 12.147], [1.472, 2.885, 6.405], [6.671, 4.443, 11.957], [7.236, 9.509, 12.001], [6.034, 8.433, 11.794], [0.607, 7.782, 6.538], [2.278, 5.618, 12.883], [0.201, 0.11, 6.659], [8.638, 10.065, 11.421], [8.412, 5.605, 10.164], [1.152, 6.559, 12.127], [7.521, 2.144, 12.897], [4.961, 8.31, 13.007], [1.792, 2.91, 7.997], [9.182, 0.542, 6.348], [6.905, 5.603, 10.835], [8.039, 2.046, 9.801], [9.522, 5.233, 7.758], [6.61, 2.421, 10.404], [2.552, 2.701, 10.396], [10.381, 8.952, 9.094], [7.81, 1.194, 6.844], [5.103, 0.162, 6.881], [3.623, 8.076, 7.427], [2.934, 5.041, 9.334], [8.772, 1.046, 10.79], [5.194, 0.178, 8.488], [0.514, 9.245, 5.824], [6.644, 5.122, 7.431], [0.252, 3.848, 5.932], [9.777, 5.136, 6.17], [3.381, 1.859, 11.501], [1.616, 4.363, 13.647], [8.309, 4.967, 5.449], [7.905, 3.734, 20.559], [5.82, 8.598, 24.873], [5.821, 5.879, 24.689], [2.323, 7.134, 26.271], [2.322, 5.88, 24.689], [3.055, 2.621, 17.728], [5.762, 8.556, 22.542], [5.818, 1.878, 26.262], [7.627, 9.059, 23.054], [4.068, 0.585, 26.627], [4.04, 9.651, 23.046], [7.569, 9.716, 25.159], [0.57, 4.471, 25.177], [2.317, 3.353, 24.88], [0.676, 8.617, 19.586], [7.566, 3.026, 26.696], [9.317, 1.878, 26.265], [9.32, 3.357, 24.884], [1.27, 6.758, 20.447], [5.67, 5.349, 22.317], [9.565, 8.756, 20.925], [7.569, 8.28, 26.693], [2.313, 0.63, 24.676], [9.324, 5.884, 24.695], [9.316, 0.631, 24.676], [2.322, 8.6, 24.873], [7.344, 5.832, 18.689], [0.567, 3.025, 26.698], [5.818, 0.627, 24.675], [7.898, 9.026, 15.774], [4.069, 4.468, 25.169], [10.358, 0.491, 21.556], [0.643, 7.1, 23.164], [2.48, 3.269, 22.533], [4.071, 8.282, 26.692], [2.379, 7.207, 22.409], [8.208, 7.403, 19.849], [9.293, 4.438, 22.192], [4.399, 6.995, 22.678], [0.618, 4.102, 22.985], [5.82, 7.132, 26.272], [3.036, 8.778, 15.391], [4.118, 4.253, 23.135], [4.052, 2.065, 21.672], [7.566, 0.584, 26.632], [4.073, 5.837, 26.644], [5.192, 4.352, 20.671], [1.653, 1.344, 21.995], [10.659, 9.679, 23.002], [4.071, 9.717, 25.155], [7.476, 4.606, 23.022], [0.31, 2.394, 17.803], [7.571, 5.837, 26.649], [2.168, 8.214, 18.044], [9.321, 8.603, 24.881], [5.374, 3.797, 18.04], [9.445, 7.98, 22.824], [5.82, 3.352, 24.878], [0.578, 5.838, 26.652], [2.316, 1.878, 26.264], [2.265, 8.859, 21.128], [5.787, 10.282, 19.147], [4.354, 2.801, 19.807], [6.714, 5.174, 16.027], [0.572, 9.718, 25.157], [0.565, 0.584, 26.632], [9.323, 7.135, 26.277], [3.333, 0.133, 21.443], [7.569, 4.471, 25.174], [0.6, 10.567, 19.756], [4.068, 3.026, 26.693], [0.575, 8.281, 26.691], [1.976, 5.224, 18.369], [2.677, 8.674, 12.396], [1.494, 5.028, 19.965], [5.318, 9.724, 20.958], [1.575, 2.331, 15.222], [4.743, 9.368, 17.534], [9.382, 2.322, 21.831], [9.088, 6.315, 21.516], [7.363, 0.103, 15.747], [4.167, 6.746, 16.812], [3.156, 6.994, 10.572], [7.07, 8.813, 19.096], [6.957, 0.605, 17.33], [3.506, 8.278, 16.934], [3.898, 0.7, 19.469], [2.529, 5.26, 21.587], [8.07, 3.367, 17.528], [6.736, 1.932, 22.396], [6.263, 1.769, 19.673], [10.383, 4.46, 20.136], [7.595, 2.061, 20.98], [3.64, 7.916, 13.078], [6.583, 7.042, 21.412], [1.687, 1.907, 17.004], [2.342, 3.382, 20.254], [6.003, 0.188, 14.776], [10.245, 2.474, 13.314], [6.877, 4.553, 17.581], [9.762, 7.613, 18.641], [3.158, 5.641, 10.531], [1.811, 0.241, 17.096], [8.351, 0.524, 20.565]]}, "run_times": ["melt and quench of 2 cells with the learned potential PET-MAD, 64 runs (176 atoms): 3,810 to 7,221 s each on 4 vCPUs (AMD EPYC).", "r²SCAN relaxation, 127 runs (176 atoms): 197 to 989 s each on 16 vCPUs (AMD EPYC, Intel Xeon).", "HSE06 single point, 3 runs (176 atoms): 1,290 to 1,454 s each on 16 vCPUs (AMD EPYC, Intel Xeon)."]}